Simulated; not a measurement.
{"formula": "Ba2AuScO6", "space_group": "Fm-3m", "property": "relaxed structure and formation energy", "method": {"name": "r²SCAN", "program": "our DFT code", "known_error": "On oxides and halides in our tests, it missed measured formation enthalpies by 0.07 eV per atom and volumes by 1% on average. Its competing phases and elements may have used one too. Put on one zero, their energies agreed within 0.13 meV per atom in nine of ten, but about one magnetic run in fifty ended in another state."}, "notes": ["A learned potential took the relaxation's first steps, and DFT finished it. No distortion of lower symmetry was looked for, except any that an order of spins or orbitals brings, so the crystal may be unstable against one.", "The values with spin–orbit coupling rest on a further run, with no atom moved. All the others leave it out. In our tests on six compounds, our DFT code and VASP differed by 0.01 eV per atom on average in the coupling's effect on the formation energy.", "The hull is built from a list of measured and predicted phases of these elements, in the same method. Most of those were relaxed by a learned potential and then loosely by DFT, which in a few left the potential's cell as it was.", "In our tests the cohesive energies of 22 transition metals missed by 0.4 eV per atom on average, and a compound carries its elements' errors in proportion.", "The formation energy is relative to bcc Ba, fcc Au, hcp Sc (ferromagnetic in r²SCAN, unlike the real metal; the moments lower that metal by about 40 meV per Sc atom) and O₂ molecules.", "Our list of phases has no other structure of this formula, so none was compared.", "In our tests on compounds of Rh, Ir, Pd, Pt or Au with oxygen or a halogen, the gap in r²SCAN was typically 30 to 50% narrower than HSE06's, which may itself be too wide."], "values": {"formation_energy_eV_per_atom": -2.313, "energy_above_hull_meV_per_atom": 1, "cohesive_energy_eV_per_atom": 5.17, "band_gap_eV": 1.73, "gap_is_direct": true, "least_direct_gap_eV": 1.73, "density_g_per_cm3": 7.41, "volume_Å3_per_atom": 13.73, "magnetic_order": "none", "formation_energy_with_spin_orbit_eV_per_atom": -2.337, "band_gap_with_spin_orbit_eV": 1.66, "least_direct_gap_with_spin_orbit_eV": 1.66, "dimensions_of_bonding": 3, "is_polar": false, "nearest_neighbours_Å": {"Au–O": 2.01, "Sc–O": 2.09, "Ba–O": 2.9}, "neighbours": {"Ba": "12 O at 2.90 Å [BaO₁₂ cuboctahedron]", "Au": "6 O at 2.01 Å [AuO₆ octahedron]", "Sc": "6 O at 2.09 Å [ScO₆ octahedron]", "O": "1 Au at 2.01 Å, 1 Sc at 2.09 Å (Au–O–Sc 180°) and 4 Ba at 2.90 Å"}, "shortest_distances_of_other_pairs_Å": {"Ba–Au": 3.55, "Ba–Sc": 3.55}, "lowest_mixture_of_other_formulas": [{"formula": "BaAu2O4", "space_group": "I4_1/a", "share_of_atoms": 0.35, "formation_energy_eV_per_atom": -1.218, "structure_is_from": "the Materials Project"}, {"formula": "BaSc2O4", "space_group": "C2/c", "share_of_atoms": 0.35, "formation_energy_eV_per_atom": -3.602, "structure_is_from": "the Materials Project"}, {"formula": "BaO2", "space_group": "I4/mmm", "share_of_atoms": 0.3, "formation_energy_eV_per_atom": -2.087, "structure_is_from": "the Materials Project"}], "energy_above_that_mixture_meV_per_atom": 1}, "structure": {"cell": {"a": 8.189}, "sites": [["Ba", "8c", 0.25, 0.25, 0.25], ["Au", "4a", 0, 0, 0], ["Sc", "4b", 0.5, 0.5, 0.5], ["O", "24e", 0.2449, 0, 0]], "relaxed_in": "r²SCAN", "before_relaxation": {"source": "a calculated one from the Open Quantum Materials Database", "space_group": "Fm-3m", "cell": {"a": 8.227}, "sites": [["Ba", "8c", 0.25, 0.25, 0.25], ["Au", "4a", 0, 0, 0], ["Sc", "4b", 0.5, 0.5, 0.5], ["O", "24e", 0.2462, 0, 0]]}}, "notes_on_the_results": {"notes": ["Through its 12 O, Ba shares faces with 6 Ba, 4 Au and 4 Sc, and corners with 12 Ba. Through its 6 O, Au shares faces with 8 Ba, and corners with 6 Sc. Through its 6 O, Sc shares faces with 8 Ba, and corners with 6 Au.", "No moments survive from a start with parallel spins.", "The band gap is direct, at X."]}, "run_times": {"relaxation_and_ground_state": ["The learned potential PET-MAD, first guess at the structure, which DFT may not use (10 atoms): 14 s on 4 vCPUs (AMD EPYC).", "Our DFT code, r²SCAN single point, 3 runs (10 atoms): from 3 s (4×4×4 k-mesh) to 6 s (7×7×7 k-mesh) on 4 vCPUs (AMD EPYC), summing to 14 s.", "Our DFT code, r²SCAN relaxation (10 atoms, 4×4×4 k-mesh, 5 steps): 6 s on 4 vCPUs (AMD EPYC).", "Our DFT code, r²SCAN single point with band energies, 2 runs (10 atoms, 4×4×4 k-mesh): 6 s (bands at 13 k-points) and 7 s (bands at 33 k-points) on 4 vCPUs (AMD EPYC).", "Our DFT code, r²SCAN+SOC single point with band energies (10 atoms, 4×4×4 k-mesh, bands at 7 k-points): 14 s on 4 vCPUs (AMD EPYC).", "Together these used 4.1 vCPU-minutes."]}}